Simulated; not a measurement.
{"formula": "Bi2S6O21", "space_group": "P-1", "property": "point defect", "of": {"defect": "interstitial H"}, "method": {"name": "r²SCAN supercell at one k-point, searched from several starting structures in PBEsol, corrected for its size, and set against HSE06's band edges, with the energies of the states that are stable or nearly so from a larger supercell of 232 atoms", "program": "VASP 6.6.1, with our DFT code for the band edges and the permittivity, and pydefect 0.10.1 for the correction", "known_error": "Hydrogen's levels were 0.07 eV from measured ones on average in eight semiconductors, though in wide gaps it came out deep where a shallow state is also seen; formation energies were 0.5 eV off for Schottky and Frenkel pairs, nearly all in halides, and a like calculation of neutral oxygen vacancies was 0.8 eV off; those tests had no larger supercell."}, "notes": ["Charges from +1 to −1 were calculated, in a supercell of 116 atoms whose images lie 11.8 Å apart. There, at one mean-value k-point, away from Γ, VASP relaxed 42 defect structures with PBEsol, and then, with r²SCAN, the best at each charge that the defect held. A relaxation stops, often at its first step in the second functional, once it is predicted to gain under 4 meV more in the first or 8 meV in the second, and that gain is counted. One that runs out of steps may have up to 50 meV left. The size correction (after Kumagai and Oba) uses a static permittivity of 9.9 to 17.2 by axis.", "Only its likeliest places were calculated, so a lower one may have been missed. Only the nearest neighbours are listed, so longer bonds may be left out. In such a compound of Bi, HSE06's gap may be too wide as well as too narrow, and the levels' depths err with it. The edges' error also passes into the formation energies of charged states, and of those with a shallow or localised carrier.", "The remaining notes are on the crystal's structure and ground state.", "With spin–orbit coupling a gap in r²SCAN is usually too narrow, so it needn't be nearer the real one than the gap without."], "caution": "The crystal's structure or ground state is in some doubt; see the notes after the results.", "structure": {"cell": {"a": 6.623, "b": 10.239, "c": 11.66, "alpha": 90.78, "beta": 96.42, "gamma": 94.46}, "sites": [["Bi", "2i", 0.0821, 0.0927, 0.2639], ["Bi", "2i", 0.3326, 0.4138, 0.7196], ["S", "2i", 0.0812, 0.8112, 0.4512], ["S", "2i", 0.1413, 0.445, 0.2375], ["S", "2i", 0.172, 0.1672, 0.9297], ["S", "2i", 0.2023, 0.6686, 0.9063], ["S", "2i", 0.4268, 0.0694, 0.7733], ["S", "2i", 0.4586, 0.7022, 0.5398], ["O", "2i", 0.0028, 0.9106, 0.1304], ["O", "2i", 0.0054, 0.5087, 0.6904], ["O", "2i", 0.0236, 0.422, 0.1108], ["O", "2i", 0.0314, 0.8035, 0.569], ["O", "2i", 0.0747, 0.2476, 0.6344], ["O", "2i", 0.16, 0.9409, 0.42], ["O", "2i", 0.1761, 0.7761, 0.8259], ["O", "2i", 0.1834, 0.1666, 0.0529], ["O", "2i", 0.206, 0.2969, 0.8826], ["O", "2i", 0.2148, 0.3203, 0.2734], ["O", "2i", 0.2256, 0.703, 0.0254], ["O", "2i", 0.2433, 0.0081, 0.707], ["O", "2i", 0.2609, 0.7162, 0.442], ["O", "2i", 0.306, 0.5423, 0.2217], ["O", "2i", 0.3455, 0.5789, 0.8708], ["O", "2i", 0.3702, 0.0881, 0.9049], ["O", "2i", 0.3736, 0.6258, 0.6294], ["O", "2i", 0.4087, 0.0141, 0.2096], ["O", "2i", 0.4178, 0.3733, 0.5282], ["O", "2i", 0.4577, 0.1683, 0.426], ["O", "2i", 0.4846, 0.1992, 0.7338]], "relaxed_in": "r²SCAN", "starting_structure": "a calculated one from the Materials Project"}, "values": {"host_band_gap_eV": 5.95, "stable_charges": [1, -1], "transition_levels": [{"charges": "+1/-1", "above_valence_band_eV": 3.23, "below_conduction_band_eV": 2.72}], "formation_energy_with_fermi_level_at_valence_band_top_eV": {"+1": -2.29, "-1": 4.18}, "formation_energy_with_fermi_level_in_mid_gap_eV": 0.69, "growth_for_these_energies": {"favours_the_defect": "most", "chemical_potentials_from_elements_at_0_K_eV": {"H": -0.96}, "in_equilibrium_with": ["elemental S", "solid Bi₂(SO₄)₃ from the Materials Project", "solid Bi(HSO₄)₃ (structure by analogy)"]}}, "ground_state": {"method": "r²SCAN", "program": "our DFT code", "energy_above_hull_meV_per_atom": 0, "magnetic_order": "none"}, "notes_on_the_results": {"notes": ["Aligned by the mean electrostatic potential, HSE06's valence-band top lies 0.78 eV below r²SCAN's, and its conduction-band bottom 0.32 eV above r²SCAN's, whose gap is 4.86 eV with the supercell's settings. These values leave out spin–orbit coupling, which narrows the ground state's gap by 1.14 eV. Unless it is said below, a deep level stays put while those edges move, so its depth changes by that edge's shift.", "With r²SCAN, VASP also relaxed the states that are stable or nearly so in a larger supercell, of 232 atoms whose images lie 15.4 Å apart, and corrected them likewise. That changed their energies by +0.03 eV at +1, 0.00 eV at 0 and +0.02 eV at −1. The results include those changes, while the structures and any other state's energy are the first cell's. Counting from the valence-band top, the first cell alone gave (+1/−1) at 3.24 eV.", "The level (+1/−1) takes more than one electron at once (negative U), and there the charge 0 lies 1.86 eV higher.", "At a charge of +1, it has 1 O at 1.07 Å. At a charge of −1, it has 1 S at 1.34 Å, and one S atom has moved 0.9 Å towards it.", "From H₂ gas at 1000 K and 1 bar, whatever else that would form, H⁺ costs −2.54 eV with the Fermi level at the valence-band top.", "With the Fermi level at the valence-band top, the formation energy is 2.80 eV at a charge of 0. By these runs that charge is never stable.", "H₂ and O₂ are taken as no richer than at 1000 K and 1 bar, and all else is at 0 K. Steam and hydrogen's other gaseous compounds are counted only as solids at 0 K, so in a crystal that hydrogen reduces easily the true formation energy is higher. With the Fermi level less than 2.29 eV above the valence-band top, or less than 1.77 eV below the conduction-band bottom, its energy is below zero, so it would form until it had pushed the Fermi level back.", "The remaining notes are on the crystal's structure and ground state.", "The ground state's band edges weren't searched for again with spin–orbit coupling, so its gap with that may be too wide.", "Without spin–orbit coupling, a wide gap in r²SCAN of an oxide of Bi is typically within about 10% of the measured edge of absorption."]}, "run_times": {"this_property": ["Our DFT code, r²SCAN single point, 2 runs (58 atoms): 15 s (16 k-points) and 37 s (60 k-points) on 16 vCPUs (AMD EPYC).", "Our DFT code, HSE06 single point with band energies (58 atoms, 8 k-points, bands at 4 k-points): 5.1 min on 32 vCPUs (AMD EPYC).", "Our DFT code, r²SCAN single point with band energies (58 atoms, 30 k-points, bands at 4 k-points): 27 s on 16 vCPUs (AMD EPYC).", "Our DFT code, r²SCAN DFPT Γ-point phonons, permittivity and Born charges with their ground state (58 atoms, 16 k-points, further k-points of its own for the field's response): 5.3 min on 16 vCPUs (AMD EPYC).", "pydefect, finite-size charge corrections, 43 runs: 2 to 4 s each on 4 vCPUs, summing to 1.7 min.", "Its runs, timed or not, include those on the perfect crystal, and any on an element, but not those behind its hull of competing phases."]}}